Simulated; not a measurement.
{"formula": "PaAt4", "space_group": "C2/m", "property": "refractive index and optical absorption", "method": {"name": "r²SCAN+rVV10 by independent particles, moved to HSE06's gap, without excitons, local fields, phonons or spin–orbit coupling", "program": "dft", "known_error": "We have no test on magnets, and in our tests on 54 other crystals with direct gaps over 1.2 eV, it missed the refractive index measured below the gap by 3% on average."}, "notes": ["Spin–orbit coupling, which is left out, splits a partly filled f shell, and may change the gap and this spectrum markedly.", "The onsets share the error of HSE06's gap. We have no test on such magnets, and in our tests on four magnetic dioxides of actinides HSE06 missed the measured gap by 0.3 eV on average.", "The remaining notes are on the crystal's structure and ground state.", "Nearly all the compounds of At from which the hull is built are copies of like elements' compounds, so a missing competing phase is likelier than usual.", "Few compounds of Pa have been made, so a missing competing phase is likelier than usual.", "Spin–orbit coupling, left out unless a result names it, is strong in At. In our r²SCAN tests it raised four astatides' formation energies by 0.2 eV per At atom, lowered KAtF₄'s by as much, and narrowed the astatides' gaps by up to 0.9 eV.", "A partly filled 5f shell has several states in r²SCAN, and a calculation can end in one that is up to 0.1 eV per atom above the lowest, with another gap and another ranking of the magnetic orders.", "With moments on an open 5f shell, the gap in r²SCAN+rVV10 was typically one to two thirds of HSE06's in our tests, both without spin–orbit coupling, which may narrow them.", "With spin–orbit coupling a gap in r²SCAN+rVV10 is usually too narrow, so it needn't be nearer the real one than the gap without.", "r²SCAN+rVV10 can choose the wrong magnetic order, or give one to a crystal that really has none."], "caution": "The crystal's structure or ground state is in some doubt; see the notes after the results.", "structure": {"cell": {"a": 12.179, "b": 9.857, "c": 7.907, "beta": 94.89}, "sites": [["Pa", "4i", 0.1968, 0, 0.4421], ["At", "4i", 0.0574, 0, 0.7642], ["At", "4i", 0.3326, 0, 0.1406], ["At", "8j", 0.131, 0.3093, 0.3349]], "relaxed_in": "r²SCAN+rVV10", "starting_structure": "a guess, made by putting other elements into another crystal's structure, with its cell estimated from like compounds, by learned potentials and a fit to DFT's volumes"}, "values": {"refractive_index_at_long_wavelengths": 2.22, "electronic_permittivity": 4.92, "refractive_index_at_589_nm": 2.33, "refractive_index_at_589_nm_by_polarisation": {"at 15° from c": 2.25, "at 10° from a": 2.34, "along b": 2.38}, "birefringence_at_long_wavelengths": 0.099, "birefringence_at_589_nm": 0.129, "abbe_number": null, "onset_of_direct_absorption_at_1_per_μm_eV": 2.68, "onset_above_band_gap_eV": 0.08, "onset_of_direct_absorption_at_10_per_μm_eV": 3.66, "direct_absorption_at_589_nm_per_μm": 0, "efficiency_of_an_ideal_solar_cell_0.5_μm_thick_by_direct_absorption_percent": 6.4}, "ground_state": {"method": "r²SCAN+rVV10", "program": "dft", "energy_above_hull_meV_per_atom": 5, "magnetic_order": "antiferromagnetic", "kind_of_order_is_decided_in_this_method": false}, "notes_on_the_results": {"notes": ["Every transition is moved up by 1.79 eV, which makes the least direct gap 2.60 eV, as in HSE06. That is also its band gap.", "The transition across r²SCAN+rVV10's least direct gap is forbidden or nearly so: its Kane energy 2|p|²/m is under 0.01 eV. The first transition at that point whose mean Kane energy is 1 eV or more lies 2.81 eV higher.", "Some polarisation reaches 1 per μm at 2.60 eV, and at 3.51 eV all of them do, a spread of 0.91 eV. The first polarisation lies at 26° from a and the last at 20° from c, 68° apart. In between, the strongest absorption falls back to 0.11 per μm, at 3.16 eV.", "Up to 10 eV, the mean ε₂, smoothed by 0.1 eV, has peaks of 6.9 at 7.1 eV and 5.7 at 8.7 eV.", "The mean index rises by 0.1136 from 656 to 486 nm, for an Abbe number of 11.7, which doesn't count, since the crystal absorbs at or near those wavelengths.", "Sunlight (AM1.5G) offers 5.1 mA/cm² above the band gap of 2.60 eV, of which a film 500 nm thick on a mirror, with no reflection at its front, absorbs 3.1. With only the radiative loss of a perfect absorber with that gap, a film's efficiency would be 6.4%. That is as uncertain as the absorption near the edge.", "The shift exceeds the gap that it corrects, so the strength of the absorption near the edge is uncertain. Where that absorption is strong, the index is uncertain too, even at long wavelengths. In a magnet one shift for all transitions is crude, and those within an ion's own shell, which colour many such crystals, are missing. Local fields would lower the index and the absorption most for light polarised perpendicular to its layers. In our tests on four layered semiconductors, that index less the one within the layers was 0.2 to 0.6 too high, so a large birefringence may be half the real one, and a small one many times too small or of the wrong sign. With Pa and At, spin–orbit coupling could lower the edge by anything from almost nothing to about 1.2 eV, and no value from this spectrum is corrected for that. If p, d or f levels of Pa and At form a band edge, spin–orbit coupling mixes them, which can brighten a weak or forbidden transition, though not one that parity forbids, and can shrink the spread between polarisations. r²SCAN+rVV10 misplaces the f levels of Pa, so the transitions from or to them are unreliable.", "The remaining notes are on the crystal's structure and ground state.", "The crystal lies 5 meV per atom above another structure of this formula, one built by analogy with a form of ThI₄, in space group P2_1/c.", "The ground state's moments on protactinium are the spins alone, without the orbital moments that spin–orbit coupling brings. The real moments on protactinium, and their order, may be quite different, or they may vanish.", "The magnetic order is undecided, since the lowest states are too close to rank with confidence.", "The gap depends on the order: in r²SCAN+rVV10 and on the same k-points, another state, with a net moment of 1.0 μB per formula unit, has a gap that is 0.07 eV narrower.", "The ground state's band edges weren't searched for again with spin–orbit coupling, so its gap with that may be too wide."]}, "run_times": {"this_property": ["HSE06 single point with band energies, 2 runs (20 atoms, 6 k-points, bands at 6 k-points, spin-polarised): 22 to 42 min each on 32 vCPUs (Intel Xeon).", "PBEsol+U single point, 2 runs (20 atoms, 4 k-points, spin-polarised): 50 s to 21 min each on 4 vCPUs (Intel Xeon).", "PBEsol+U search for the lowest filling of the orbitals (20 atoms, 4 k-points, spin-polarised, light settings): 6.4 min on 16 vCPUs (Intel Xeon).", "r²SCAN+rVV10 single point with independent-particle optics, 2 runs (20 atoms, 48 k-points, spin-polarised): 8.8 min (1 k-point for the optics, 86 empty bands) and 2.6 h (202 empty bands, k·p interpolation between the k-points) on 16 vCPUs (Intel Xeon).", "Together these used 81 vCPU-hours."]}}